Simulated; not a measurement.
{"formula": "C11H8ClN3O", "space_group": "P-1", "property": "refractive index and optical absorption", "method": {"name": "r²SCAN+rVV10 by independent particles, moved to HSE06's gap, without excitons, local fields, phonons or spin–orbit coupling", "program": "dft", "known_error": "In our tests on three crystals of molecules or rare-gas atoms the refractive index was 6 to 9% too high, partly because their relaxed cells are denser than the measured ones."}, "notes": ["Local fields, which are strong in a molecule or a molecular ion, would lower the index most along its bonds, and can halve the birefringence, though they hardly changed a carbonate's.", "The onsets rest on HSE06's gap, which is too narrow in such crystals, and leave out excitons, which lower a real edge and so take back much of that error, or reverse it. In our two tests, that gap lay 0.3 and 0.4 eV above the measured edge of absorption.", "Coordinates of k are in the reciprocal axes of the conventional cell.", "The remaining notes are on the crystal's structure and ground state.", "In a crystal of molecules, the gap in r²SCAN+rVV10 was typically 35 to 45% narrower than by G₀W₀ in our tests."], "structure": {"cell": {"a": 5.811, "b": 7.067, "c": 12.967, "alpha": 99.9, "beta": 97.62, "gamma": 110.93}, "sites": [["C", "2i", 0.0273, 0.2097, 0.4526], ["C", "2i", 0.0436, 0.4751, 0.7322], ["C", "2i", 0.05, 1.0013, 0.7587], ["C", "2i", 0.0787, 0.6456, 0.3807], ["C", "2i", 0.1074, 0.4803, 0.2002], ["C", "2i", 0.1941, 0.1147, 0.2999], ["C", "2i", 0.2177, 0.9089, 0.6067], ["C", "2i", 0.2321, 0.2195, 0.405], ["C", "2i", 0.2363, 0.6866, 0.9347], ["C", "2i", 0.2551, 0.0144, 0.7123], ["C", "2i", 0.3881, 0.6436, 0.8672], ["H", "2i", 0.2652, 0.3738, 0.5993], ["H", "2i", 0.3082, 0.5301, 0.2304], ["H", "2i", 0.3172, 0.7724, 0.0174], ["H", "2i", 0.3538, 0.125, 0.2636], ["H", "2i", 0.3775, 0.9243, 0.5701], ["H", "2i", 0.4221, 0.3071, 0.4515], ["H", "2i", 0.4448, 0.1096, 0.7574], ["H", "2i", 0.41, 0.3054, 0.1039], ["O", "2i", 0.3069, 0.7016, 0.4128], ["N", "2i", 0.0115, 0.3746, 0.0987], ["N", "2i", 0.0824, 0.3177, 0.5598], ["N", "2i", 0.2919, 0.5375, 0.7656], ["Cl", "2i", 0.0933, 0.132, 0.8905]], "relaxed_in": "r²SCAN+rVV10", "starting_structure": "a measured one from the Crystallography Open Database"}, "values": {"refractive_index_at_long_wavelengths": 1.87, "electronic_permittivity": 3.51, "refractive_index_at_589_nm": 1.95, "refractive_index_at_589_nm_by_polarisation": {"at 20° from b": 1.55, "nearly perpendicular to the bc plane": 1.97, "at 29° from c": 2.27}, "birefringence_at_long_wavelengths": 0.596, "birefringence_at_589_nm": 0.715, "abbe_number": 13, "onset_of_direct_absorption_at_1_per_μm_eV": 3.24, "onset_above_band_gap_eV": 0.07, "onset_of_direct_absorption_at_10_per_μm_eV": 3.47, "direct_absorption_at_589_nm_per_μm": 0, "efficiency_of_an_ideal_solar_cell_0.5_μm_thick_by_direct_absorption_percent": 2.5}, "ground_state": {"method": "r²SCAN+rVV10", "program": "dft", "energy_above_hull_meV_per_atom": 284, "magnetic_order": "none"}, "notes_on_the_results": {"notes": ["Every transition is moved up by 0.78 eV, which makes the least direct gap 3.24 eV, as in HSE06. The band gap in HSE06 is 3.17 eV, and without phonons nothing is absorbed between the two.", "The transition across r²SCAN+rVV10's least direct gap, at a point near k = (0.08, −0.46, 0.23), is weak: its Kane energy 2|p|²/m is 0.03 eV, as a mean over polarisations. The first transition at that point whose mean Kane energy is 1 eV or more lies 1.63 eV higher.", "Some polarisation reaches 1 per μm at 3.24 eV, and at 4.37 eV all of them do, a spread of 1.13 eV. The first polarisation lies at 33° from c and the last at 29° from a, 83° apart.", "Up to 10 eV, the mean ε₂, smoothed by 0.1 eV, has 6 peaks, of which the lowest in energy and the most prominent are 2.1 at 3.6 eV, 2.5 at 4.2 eV, 5.1 at 5.0 eV and 3.6 at 6.5 eV.", "Sunlight (AM1.5G) offers 1.1 mA/cm² above the band gap of 3.17 eV, of which a film 500 nm thick on a mirror, with no reflection at its front, absorbs 1.0 by direct transitions. With only the radiative loss of a perfect absorber with that gap, a film's efficiency would be 2.5%."]}, "run_times": {"this_property": ["HSE06 single point with band energies (48 atoms, 24 k-points, bands at 6 k-points): 26 s on 32 vCPUs (Intel Xeon).", "r²SCAN+rVV10 single point with independent-particle optics (48 atoms, 40 k-points, 20-point k-mesh for the optics, 196 bands, k·p interpolation between the k-points): 33 s on 16 vCPUs (AMD EPYC).", "r²SCAN+rVV10 single point with independent-particle optics (48 atoms, 40 k-points, 1 k-point for the optics, 63 empty bands): 17 s on 16 vCPUs (AMD EPYC).", "Together these used 27 vCPU-minutes."]}}